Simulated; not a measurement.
{"formula": "GdZnIn", "space_group": "P6_3/mmc", "property": "surface energy and work function", "of": {"face": "(1 0 -1 0)", "termination": "ZnIn, with 2 Gd at 1.35 Å beneath it as cut"}, "method": {"name": "r²SCAN on a slab", "program": "dft", "known_error": "In our r²SCAN tests on four faces of Fe and Ni, work functions were 0.25 to 1.0 eV too low, and Fe's mean surface energy matched measurement; other magnets' are untested."}, "notes": ["The slab was started in the crystal's magnetic order, and no other was tried at the face.", "The surface stress is rough: in our test on one face of a metal, it went from 0.8 to 1.9 N/m with the mesh and the thickness.", "The moments are sizes, for each element's outermost atoms, however deep those lie. Each is within a sphere whose radius is about 0.4 of its atom's shortest bond, so a change in that bond at the face changes the value by that alone.", "The cut breaks 11.8 Gd–In (3.25 Å), 11.8 Gd–Zn (3.25 Å) and 11.8 Zn–In (2.70 Å) bonds per nm², for the two new faces together.", "The slab is bare and stoichiometric. A learned potential (PET-OMat, with Tb for Gd) chose its cut and starting positions, from which r²SCAN relaxed it, with its middle held. A reconstruction may have been missed, and no other thickness was tried.", "The remaining notes are on the crystal's structure and ground state.", "A real form can lie above another if it is made at high pressure or temperature. DFT can also misrank two forms, as r²SCAN puts rutile above anatase, and hcp Co above bcc.", "r²SCAN can choose the wrong magnetic order in a metal."], "caution": "Some of these results are doubtful; see the notes after them.", "structure": {"cell": {"a": 4.678, "c": 7.257}, "sites": [["Gd", "2a", 0, 0, 0], ["Zn", "2c", "1/3", "2/3", 0.25], ["In", "2d", "1/3", "2/3", 0.75]], "relaxed_in": "r²SCAN", "starting_structure": "a calculated one from the Materials Project", "slab": {"atoms": 18, "thickness_A": 12.2, "surface_cell": {"a": 4.68, "b": 7.26, "gamma": 90.0}}}, "values": {"surface_energy_J_per_m2": 1.35, "work_function_eV": 4.54, "tensile_surface_stress_averaged_over_directions_N_per_m": 2.0, "outer_atoms_move_out_from_slab_middle_A": {"Zn": 0.04, "In": 0.13}, "moment_within_spheres_of_topmost_atoms_μB": {"Gd": 7.34}, "their_moment_within_spheres_in_the_crystal_μB": {"Gd": 7.28}}, "ground_state": {"method": "r²SCAN", "program": "dft", "energy_above_hull_meV_per_atom": 30, "magnetic_order": "ferromagnetic"}, "notes_on_the_results": {"notes": ["Relaxed in a learned potential, the crystal itself gains a little by distorting, which may have lowered this surface energy by up to 0.10 J/m².", "Another cut of this face gives 1.48 J/m².", "The remaining notes are on the crystal's structure and ground state.", "The crystal lies 30 meV per atom above another structure of this formula, one from OQMD in space group P6_3mc."]}, "run_times": {"this_property": ["The learned potential PET-OMat, first guess at the structure, which DFT may not use (6 atoms): 9 s on 4 vCPUs (AMD EPYC).", "The learned potential PET-OMat, screening and relaxations of candidate slabs, 3 runs (at most 96 atoms): from 30 s (1 face) to 3.5 min (13 faces) on 16 vCPUs (AMD EPYC), summing to 4.7 min.", "r²SCAN relaxation in a fixed cell, 5 runs (spin-polarised, cell with vacuum): from 27 s (12 atoms, 64 k-points, 5 steps) to 95 s (36 atoms, 20 k-points, 4 steps) on 16 vCPUs (AMD EPYC), summing to 5.1 min.", "r²SCAN single point, 7 runs (spin-polarised): from 32 s (12 atoms, 144 k-points, cell with vacuum) to 2.5 min (36 atoms, 48 k-points, cell with vacuum) on 16 vCPUs (AMD EPYC), summing to 7.6 min.", "r²SCAN single point, 3 runs (6 atoms, spin-polarised): from 17 s (1,296 k-points) to 66 s (1,536 k-points) on 4 vCPUs (AMD EPYC), summing to 2.3 min.", "Together these used 4.8 vCPU-hours.", "These runs were for 5 cuts of its faces together."]}}